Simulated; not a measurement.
{"formula": "Rb2NdErTe4", "space_group": "P2/m", "property": "refractive index and optical absorption", "method": {"name": "r²SCAN+rVV10 by independent particles, moved to HSE06's gap, without excitons, local fields, phonons or spin–orbit coupling", "program": "our DFT code", "known_error": "We have no test with 4f electrons held in the core, and in our tests on 54 other crystals with direct gaps over 1.2 eV, it missed the refractive index measured below the gap by 3% on average."}, "notes": ["If p, d or f levels of Te form a band edge, spin–orbit coupling mixes them, which can brighten a weak or forbidden transition, though not one that parity forbids, and can shrink the spread between polarisations. The 4f electrons of Nd and Er are held in the core, so every transition from or to them is missing, and the real crystal can absorb light below these onsets.", "Spin–orbit coupling, which is left out, may lower the onsets.", "The onsets share the error of HSE06's gap. In our tests on six semiconductors with 4f electrons in the core, HSE06's gap was narrower than the measured one, mostly an edge of absorption, by 0.35 eV on average and by up to 0.6.", "The remaining notes are on the crystal's structure and ground state.", "Nd and Er are calculated as trivalent, with their 4f electrons held in the core, so those moments and levels are left out. Their PAW files are pslibrary's, regenerated with an added f projector that was set by agreement with VASP.", "The ground state leaves out spin–orbit coupling, which may narrow its gap.", "The gap in r²SCAN+rVV10 is typically 20 to 30% too narrow, by our tests."], "caution": "Some of these results are doubtful; see the notes after them.", "structure": {"cell": {"a": 7.847, "b": 4.525, "c": 8.837, "beta": 107.18}, "sites": [["Rb", "1a", 0, 0, 0], ["Rb", "1e", 0.5, 0.5, 0], ["Nd", "1f", 0, 0.5, 0.5], ["Er", "1g", 0.5, 0, 0.5], ["Te", "2m", 0.2442, 0, 0.706], ["Te", "2n", 0.2747, 0.5, 0.2984]], "relaxed_in": "r²SCAN+rVV10", "starting_structure": "a calculated one from the Alexandria database"}, "values": {"refractive_index_at_long_wavelengths": 2.48, "electronic_permittivity": 6.17, "refractive_index_at_589_nm": 2.81, "refractive_index_at_589_nm_by_polarisation": {"perpendicular to the ab plane": 2.59, "along a": 2.91, "along b": 2.91}, "birefringence_at_long_wavelengths": 0.166, "birefringence_at_589_nm": 0.314, "abbe_number": null, "onset_of_direct_absorption_at_1_per_μm_eV": 2.64, "onset_above_band_gap_eV": 0.74, "onset_of_direct_absorption_at_10_per_μm_eV": 2.82, "direct_absorption_at_589_nm_per_μm": 0.14, "efficiency_of_an_ideal_solar_cell_0.5_μm_thick_by_direct_absorption_percent": 10.4}, "ground_state": {"method": "r²SCAN+rVV10", "program": "our DFT code", "energy_above_hull_meV_per_atom": 5, "magnetic_order_without_4f_moments": "none"}, "notes_on_the_results": {"notes": ["Every transition is moved up by 0.37 eV, which makes the least direct gap 1.90 eV, as in HSE06. That is also its band gap, to within 0.02 eV.", "The transition across r²SCAN+rVV10's least direct gap, at Γ, is weak: its Kane energy 2|p|²/m is 0.08 eV, as a mean over polarisations. That is summed over the 2 transitions within about 0.03 eV of the lowest. The first transition at that point whose mean Kane energy is 1 eV or more lies 0.88 eV higher.", "Direct absorption that is under 1 per μm, but can still matter in a thick piece, begins at the least direct gap of 1.90 eV.", "Some polarisation reaches 1 per μm at 2.46 eV, and at 2.76 eV all of them do, a spread of 0.30 eV. The first polarisation lies along b and the last at 7° from c, 90° apart.", "Up to 9 eV, the mean ε₂, smoothed by 0.1 eV, has peaks of 11 at 3.1 eV, 8.8 at 5.3 eV and 8.2 at 6.3 eV.", "Light of 589 nm lies above the direct gap, so the index there is the real part of a complex one, which we haven't tested and which can change fast with the wavelength. The mean index rises by 0.4213 from 656 to 486 nm, for an Abbe number of 4.3, which doesn't count, since the crystal absorbs at or near those wavelengths.", "Sunlight (AM1.5G) offers 17.1 mA/cm² above the band gap of 1.89 eV, of which a film 500 nm thick on a mirror, with no reflection at its front, absorbs 7.2. With only the radiative loss of a perfect absorber with that gap, a film's efficiency would be 10.4%."]}, "run_times": {"this_property": ["Our DFT code, HSE06 single point with band energies (8 atoms, 45 k-points, bands at 4 k-points): 2.6 min on 16 vCPUs (Intel Xeon).", "Our DFT code, r²SCAN+rVV10 single point with independent-particle optics (8 atoms, 54 k-points, 113 bands, k·p interpolation between the k-points): 87 s on 4 vCPUs (Intel Xeon).", "Our DFT code, r²SCAN+rVV10 single point with independent-particle optics (8 atoms, 54 k-points, 1 k-point for the optics, 28 empty bands): 53 s on 4 vCPUs (Intel Xeon).", "Together these used 52 vCPU-minutes."]}}